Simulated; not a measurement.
{"formula": "Sc6Sn2Sb", "space_group": "P-62m", "property": "optical response and colour of a metal", "method": {"name": "r²SCAN", "program": "dft", "known_error": "In our tests on 21 metals, its reflectance near 633 nm missed the measured one by 4 percentage points in the median, but by 19 to 28 in copper, TiN and AuAl₂, and in an earlier test by 38 in VN."}, "notes": ["The spectrum is that of independent particles, without local fields or spin–orbit coupling. The free electrons' damping isn't calculated, but taken as 0.1 eV. The transitions between bands are smeared by 0.1 eV, and their lifetimes, which would smooth peaks and dips, are left out.", "A reflectance is a flat surface's at normal incidence, and the colour is that of its mirror reflection in daylight. They and ε are means over polarisations. The film is free-standing and has that mean ε, and the sunlight is AM1.5G. The sphere is far smaller than the wavelength, and a value for a range is a mean over photon energy.", "These are the figures of the magnetic order that is given, and can change much with that order. The plasma energy and colour can be far off if the moments are false.", "The lowest plasmon is taken as the first energy at which ε₁ rises through zero with an ε₂ under 2, or under 5 if that zero is sharp. The strongest peak of energy loss can lie far higher. Over 8 eV ε₁ often grazes zero, so the plasmon can be many eV wide, and another zero could have counted. Its energy hasn't been tested against measurement.", "The remaining notes are on the crystal's structure and ground state.", "r²SCAN can give a metal moments that are too large, or that the real one lacks, and can choose the wrong order."], "caution": "The crystal's structure or ground state is in some doubt; see the notes after the results.", "structure": {"cell": {"a": 7.717, "c": 4.169}, "sites": [["Sc", "3f", 0.2573, 0, 0], ["Sc", "3g", 0.5911, 0, 0.5], ["Sn", "2c", "1/3", "2/3", 0], ["Sb", "1b", 0, 0, 0.5]], "relaxed_in": "r²SCAN", "starting_structure": "a calculated one from the Alexandria database"}, "values": {"unscreened_plasma_energy_of_free_electrons_eV": 1.9, "least_unscreened_plasma_energy_over_polarisations_eV": 1.57, "polarisation_of_plasmon_and_onset": "along c", "lowest_plasmon_eV": 14.44, "interband_onset_eV": null, "reflectance_percent": {"450 nm": 44, "550 nm": 43, "633 nm": 47, "650 nm": 47}, "permittivity_at_633_nm": {"ε1": 3.6, "ε2": 17}, "interband_ε2": {"0.5 eV": 24, "0.75 eV": 24, "1 eV": 18, "1.25 eV": 19, "1.5 eV": 20, "2 eV": 16, "3 eV": 12, "5 eV": 9.6}, "colour_CIELAB": {"L*": 72, "a*": 4, "b*": 1, "C*": 4}, "sunlight_absorbed_by_an_opaque_piece_percent": 53, "daylight_through_a_10_nm_film_percent": 32, "width_of_hyperbolic_range_eV": 0.0, "absorption_of_a_small_sphere_in_water_um2_per_um3": {"400 to 700 nm": 16, "700 to 1350 nm": 5.5}, "mean_interband_ε2_from_800_to_2500_nm": 21}, "ground_state": {"method": "r²SCAN", "program": "dft", "energy_above_hull_meV_per_atom": 58, "magnetic_order": "ferromagnetic", "kind_of_order_is_decided_in_this_method": false}, "notes_on_the_results": {"notes": ["The free electrons' plasma energy is 1.90 eV (1.6 across c and 2.4 along c). The plasmon is given for light polarised along c, where the crystal conducts best. That polarisation's ε₁ first rises through zero at 0.62 eV, but with an ε₂ of 23 that is too damped to count as a plasmon. The lowest zero that is sharp, or has little loss, is the plasmon at 14.44 eV.", "Up to 8 eV, the mean ε₂ of the transitions between bands has a local peak of 9.8 at 5.0 eV. For light polarised along c, the ε₂ of the transitions between bands is already over 1 at 0.3 eV, the lowest energy that is looked at, so no onset is given. A clear window, in which it stays under 1 just above the plasmon, is looked for only where the plasmon lies under 5 eV.", "At 633 nm, depending on the polarisation, it reflects 50% across c and 43% along c, a contrast of 7 points.", "The absorption of a small sphere of it in water has no strong, clear peak between 0.5 and 5 eV, but rises to 49 μm² per μm³ by 5 eV. The sphere's plasmon needs ε₁ near −3.5 and a small ε₂.", "From 3.06 eV to 3.43 eV, ε₁ is negative for one polarisation and positive for another, and that is the widest of several such stretches. But to count as hyperbolic it has to be larger in size than ε₂ in both, and no such range is 0.05 eV wide. Within that stretch it comes nearest at 3.24 eV, where ε is −0.82 + 9.8i across c and 2.2 + 11i along c.", "The remaining notes are on the crystal's structure and ground state.", "The magnetic order is undecided, since the lowest states are too close to rank with confidence."]}, "run_times": {"this_property": ["r²SCAN single point with independent-particle optics (9 atoms, 576 k-points, 150 bands, k·p interpolation between the k-points, spin-polarised): 4.8 min on 4 vCPUs (AMD EPYC)."]}}